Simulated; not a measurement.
{"formula": "La2MnO5", "space_group": "P2_1/c", "property": "band gap", "method": {"name": "HSE06, without phonons or spin–orbit coupling", "program": "dft", "known_error": "In our tests on 44 magnetic insulators of 3d metals, HSE06 missed the measured gap, mostly an edge of absorption, by 0.7 eV on average, and was usually too wide."}, "notes": ["Excitations within a partly filled d shell can absorb light far below this gap.", "The remaining notes are on the crystal's structure and ground state.", "r²SCAN+U can choose the wrong magnetic order, or give one to a crystal that really has none."], "caution": "The crystal's structure or ground state is in some doubt; see the notes after the results.", "structure": {"cell": {"a": 9.568, "b": 5.641, "c": 7.595, "beta": 101.07}, "sites": [["La", "4e", 0.0773, 0.2348, 0.3908], ["La", "4e", 0.3316, 0.7533, 0.9589], ["Mn", "4e", 0.3616, 0.2484, 0.2147], ["O", "4e", 0.067, 0.6957, 0.892], ["O", "4e", 0.2145, 0.0329, 0.1502], ["O", "4e", 0.2328, 0.0092, 0.7098], ["O", "4e", 0.3635, 0.1832, 0.4653], ["O", "4e", 0.4868, 0.5253, 0.7111]], "relaxed_in": "r²SCAN+U (U = 1.7 eV on Mn)", "starting_structure": "a guess, made by putting other elements into another crystal's structure, and relaxing or resizing it with learned potentials"}, "values": {"band_gap_eV": 2.8, "gap_type": "direct", "valence_top_at": "Γ", "conduction_bottom_at": "Γ", "least_direct_gap_eV": 2.8, "sizes_of_the_largest_moments_within_atomic_spheres_μB": {"Mn": 2.56}}, "ground_state": {"method": "r²SCAN+U", "program": "dft", "energy_above_hull_meV_per_atom": 0, "band_gap_eV": 1.75, "magnetic_order": "antiferromagnetic"}, "notes_on_the_results": {"notes": ["The remaining notes are on the crystal's structure and ground state.", "In rougher runs, whose k-points may differ, another magnetic order lies only 0.4 meV per Mn below the one that is given, and has a gap in r²SCAN+U that is about 0.5 eV narrower."]}, "run_times": {"this_property": ["HSE06 single point with band energies (32 atoms, 18 k-points, bands at 6 k-points, spin-polarised): 69 s on 16 vCPUs (AMD EPYC)."]}}